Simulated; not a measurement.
{"formula": "Ge(BF4)2", "space_group": "C2", "property": "electronic permittivity and Born charges", "method": {"name": "HSE06 perturbation theory, with the ions held, on the structure from r²SCAN+rVV10", "program": "dft", "known_error": "In our tests of HSE06 on 19 crystals without moments, the electronic permittivity was typically 2% from the measured one, and at worst 35% too low."}, "notes": ["The indices and the reflectance, at normal incidence, hold well below the gap and above the vibrations, and the polarisability is by Clausius and Mossotti's relation. A single permittivity is a mean over directions, and the single index and the reflectance follow from the mean electronic permittivity. The principal indices are listed lowest first, and the birefringence is their spread.", "Tensors have x along a and y in the plane of a and b, and a Born tensor is that of the atom at its site's listed position, with a row for each direction of the field. An element's sites are numbered in the structure's order.", "The structure's stability wasn't tested in HSE06.", "The remaining notes are on the crystal's structure and ground state.", "The gap of a halide in r²SCAN+rVV10 is typically 25 to 35% too narrow, by our tests."], "structure": {"cell": {"a": 9.132, "b": 5.015, "c": 6.019, "beta": 112.21}, "sites": [["Ge", "2a", 0, 0, 0], ["B", "4c", 0.1973, 0.8234, 0.6903], ["F", "4c", 0.1269, 0.3123, 0.1818], ["F", "4c", 0.1367, 0.603, 0.7552], ["F", "4c", 0.1498, 0.0577, 0.7763], ["F", "4c", 0.1666, 0.8443, 0.4509]], "relaxed_in": "r²SCAN+rVV10", "starting_structure": "a guess, made by putting other elements into another crystal's structure, and relaxing or resizing it with learned potentials"}, "values": {"electronic_permittivity": 2.17, "refractive_index": 1.47, "principal_refractive_indices": [1.438, 1.484, 1.499], "birefringence": 0.061, "reflectance_below_the_gap": 0.037, "electronic_polarisability_Å3_per_formula_unit": 8.56, "electronic_permittivity_tensor": [[2.24, 0, -0.02], [0, 2.07, 0], [-0.02, 0, 2.21]], "born_charges_e": [{"site": "Ge", "mean": 2.94, "tensor": [[3.09, 0, -0.2], [0, 2.69, 0], [-0.23, 0, 3.03]]}, {"site": "B", "mean": 2.55, "tensor": [[2.68, -0.37, 0.03], [-0.39, 2.16, -0.22], [0.04, 0.17, 2.8]]}, {"site": "F1", "mean": -1.13, "tensor": [[-1.34, -0.53, -0.68], [-0.55, -1.08, -0.52], [-0.67, -0.49, -0.98]]}, {"site": "F2", "mean": -0.83, "tensor": [[-0.87, -0.13, 0.1], [-0.09, -0.94, 0.13], [0.08, 0.11, -0.67]]}, {"site": "F3", "mean": -1.07, "tensor": [[-1.4, 0.34, 0.61], [0.26, -0.93, -0.2], [0.53, -0.25, -0.89]]}, {"site": "F4", "mean": -0.98, "tensor": [[-0.62, 0.05, 0.05], [0.03, -0.56, 0.27], [0.12, 0.13, -1.76]]}]}, "ground_state": {"method": "r²SCAN+rVV10", "program": "dft", "energy_above_hull_meV_per_atom": 1, "magnetic_order": "none"}, "notes_on_the_results": {"notes": ["Light that passes straight through the layers has indices of 1.438 and 1.496, which differ by 0.057."]}, "run_times": {"this_property": ["HSE06 single point (11 atoms, 3×3×3 k-mesh): 11 s on 16 vCPUs (Intel Xeon).", "HSE06 DFPT permittivity and Born charges with their ground state (11 atoms, 3×3×3 k-mesh, further k-points of its own for the field's response): 15 s on 16 vCPUs (AMD EPYC).", "Together these used 6.9 vCPU-minutes."]}}